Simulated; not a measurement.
{"formula": "GdTa7O19", "space_group": "P-6c2", "property": "surface energy and band edges", "of": {"face": "(1 0 -1 2)", "terminations": ["Ta (out of TaO), with O at 0.23 Å, 3 O (out of TaO4) at 0.55 Å and GdTa2O3 at 1.75 Å beneath it as cut", "TaO (out of TaO4), with O (out of TaO) at 0.57 Å and O at 0.86 Å beneath it as cut"]}, "method": {"name": "r²SCAN on a slab", "program": "dft"}, "notes": ["The cut isn't flat, but goes round some atoms.", "The cut breaks 15.6 Ta–O (1.99 to 2.45 Å) and 2.8 Gd–O (2.41 to 2.62 Å) bonds per nm², for the two new faces together.", "The slab's two sides differ, so its energy and stress are their means, and any pair of numbers is in the order of the terminations.", "The slab is bare and stoichiometric. A learned potential (PET-OMat, with Tb for Gd) chose its cut.", "The values leave out spin–orbit coupling.", "The remaining notes are on the crystal's structure and ground state.", "In a wide-gap oxide of Ti, V, Nb, Ta, Mo or W, the gap in r²SCAN is typically 0 to 15% below the measured edge of absorption, by our tests.", "With spin–orbit coupling a gap in r²SCAN is usually too narrow, so it needn't be nearer the real one than the gap without.", "r²SCAN can choose the wrong magnetic order, or give one to a crystal that really has none."], "caution": "Some of these results are doubtful; see the notes after them.", "structure": {"cell": {"a": 6.219, "c": 19.933}, "sites": [["Gd", "2a", 0, 0, 0], ["Ta", "2c", "1/3", "2/3", 0], ["Ta", "12l", 0.0268, 0.3338, 0.1559], ["O", "4g", 0, 0, 0.1315], ["O", "4h", "1/3", "2/3", 0.1669], ["O", "6k", 0.044, 0.2899, 0.25], ["O", "12l", 0.0969, 0.3809, 0.0563], ["O", "12l", 0.4205, 0.0871, 0.6534]], "relaxed_in": "r²SCAN", "starting_structure": "a calculated one from the Materials Project", "slab": {"atoms": 270, "thickness_A": 23.7, "surface_cell": {"a": 6.22, "b": 22.66, "gamma": 90.0}}}, "values": {"mean_surface_energy_J_per_m2": null, "ionisation_energy_eV": null, "electron_affinity_eV": null}, "ground_state": {"method": "r²SCAN", "program": "dft", "energy_above_hull_meV_per_atom": 0, "magnetic_order": "ferromagnetic", "kind_of_order_is_decided_in_this_method": false}, "notes_on_the_results": {"notes": ["As cut, the slab has an electric field inside, from a polar cut or from charge that passes between its sides, and it wasn't relaxed. Another termination of this face needn't have one. Such a field tilts a slab's levels, and makes its energy depend on its thickness. So its figures are unreliable, and none is given as a value.", "The remaining notes are on the crystal's structure and ground state.", "The magnetic order is undecided, since the lowest states are too close to rank with confidence.", "The ground state's band edges weren't searched for again with spin–orbit coupling, so its gap with that may be too wide."], "on_the_method": {"known_error": "None applies, since it gives no value."}}, "run_times": {"this_property": ["The learned potential PET-OMat, first guess at the structure, which DFT may not use (54 atoms): 9 s on 4 vCPUs (Intel Xeon).", "The learned potential PET-OMat, screening and relaxations of candidate slabs, 10 runs: from 11 s (at most 96 atoms) to 12 min (at most 200 atoms, 5 faces) on 16 vCPUs, summing to 39 min.", "r²SCAN single point, 14 runs (spin-polarised): from 48 s (54 atoms, 24 k-points) to 25 min (270 atoms, 4 k-points, cell with vacuum) on 16 vCPUs (AMD EPYC), summing to 2.4 h.", "r²SCAN single point, 6 runs (spin-polarised): from 5.3 min (54 atoms, 351 k-points) to 75 min (270 atoms, 27 k-points, cell with vacuum) on 32 vCPUs, summing to 3.0 h.", "r²SCAN single point, 4 runs (54 atoms, spin-polarised): from 1.7 min (20 k-points) to 10 min (40 k-points) on 4 vCPUs, summing to 18 min.", "r²SCAN relaxation in a fixed cell, 2 runs (3 k-points, spin-polarised, cell with vacuum, 8 steps): 3.0 min (108 atoms) and 6.3 min (162 atoms) on 16 vCPUs.", "r²SCAN single point with band energies, 2 runs (spin-polarised): 33 s (54 atoms, 32 k-points, bands at 1 k-point) and 7.8 min (162 atoms, 4 k-points, bands at 11 k-points, cell with vacuum) on 16 vCPUs (AMD EPYC).", "r²SCAN single point with band energies (54 atoms, 9 k-points, bands at 1 k-point, spin-polarised): 54 s on 4 vCPUs (AMD EPYC).", "HSE06 single point with band energies (54 atoms, 9 k-points, bands at 1 k-point, spin-polarised): 48 s on 32 vCPUs (AMD EPYC).", "HSE06 single point (108 atoms, 2 k-points, spin-polarised, cell with vacuum): 5.3 min on 16 vCPUs (AMD EPYC).", "r²SCAN single point, out of memory, 2 runs (270 atoms, 27 k-points, spin-polarised, cell with vacuum): 14 to 16 s each on 16 vCPUs.", "Together these used 153 vCPU-hours.", "These runs were for 7 cuts of its faces together."]}}